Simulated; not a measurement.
{"material": "amorphous SiO₂/largely crystalline HfO₂ with an oxide layer of 75% V and 25% Y", "family": "dipole layers between amorphous silica and largely crystalline hafnia", "design": {"dopant": "V", "codopant": "Y", "share": 25}, "added_cations_1e14_per_cm2": {"V": 5.44, "Y": 1.81}, "method": "Learned potentials made this structure. NEP89 quenched the two films, and PET-MAD relaxed them, and then, with every mass set to 25 u, melted the middle of the stack at 5000 K, held it at 3200 K for 4.5 ps, cooled it to 1400 K in 9 ps and then to 100 K, and relaxed it. r²SCAN at 500 eV (PAW, Γ point, dipole correction) then relaxed it for up to 12 steps, towards 0.12 eV/Å. Atoms tagged 0 stayed where the potentials put them, and those tagged 2 moved as one body. The undoped stacks' and crystalline oxides' values were calculated beforehand in the DFT code, with the same PAW files. A threshold shift is the vacuum step of a blank, which is the same stack with a layer of HfO₂, less this stack's.", "check_against_measurements": "This method missed its check: for six elements, differences between mean shifts were 0.32 V off, where 0.25 was allowed and predicting no change gives 0.44. That supports a large change's direction, and not its size. The other quantities are unchecked. No measured shift was compared for V. Measured with Y alone, in other stacks: −0.14 V for 0.1 nm of its oxide, and −0.22 V for 0.7 nm (Zheng et al., IEEE Transactions on Electron Devices, 2022).", "limits": "There is no silicon channel, gate metal or fixed charge, and the layer was put at the interface by hand. The potentials have no explicit long-range electrostatics. PET-MAD's energies favour large dipoles more than r²SCAN's do, so it probably exaggerates differences between layers. The slab's free faces can set its gap. The melt's height is fixed by an assumed volume for each oxide, which the added thickness mostly repeats.", "note": "This is one small glass. Its step scatters from glass to glass by 0.6 to 1.2 V, depending on the layer, so only the mean of many is a prediction. A state's shares are as the DFT code divides it among the atoms, and another division would give other shares.", "zero_of_the_shifts": "The blank only adds HfO₂ to HfO₂, which should shift nothing, yet its vacuum step lies 0.26 ± 0.05 V from that of the stack with no layer, for an unknown cause. So the zero of these shifts is unsure by about that much, and those from the blank were mostly more negative than the measured ones.", "threshold_shift_of_all_cells_V": {"mean": -0.318, "standard_error": 0.074, "cells": 126, "mean_from_the_stack_with_no_layer": -0.05}, "r2SCAN": {"vacuum_step_hafnia_less_silica_eV": -0.618, "slab_gap_eV": 1.716, "highest_filled_state_shares": {"O": 0.93, "Si": 0.0, "Hf": 0.07, "Y": 0.0, "V": 0.0}, "lowest_empty_state_shares": {"O": 0.28, "Si": 0.0, "Hf": 0.01, "Y": 0.0, "V": 0.71}, "threshold_shift_V": -0.472, "largest_force_left_eV_per_angstrom": 0.729, "dopants": {"V": {"effective_coordination_number": 4.07, "oxygen_bond_angstrom": 1.73, "share_of_its_oxygens_on_Si": 0.05, "share_of_its_oxygens_on_Hf": 0.73}, "Y": {"effective_coordination_number": 5.86, "oxygen_bond_angstrom": 2.313, "share_of_its_oxygens_on_Si": 0.42, "share_of_its_oxygens_on_Hf": 0.58}}, "Si_O_Si_bridges": 45, "oxygens_on_one_Si": 6, "O_O_bonds": 0}, "structure_from_the_learned_potentials": {"cell_angstrom": [10.5, 10.5, 30.0], "elements": "O O O Si O O Si Si O O O O O O Si O O Si Si O O O Si O O Si Si Si Si O O O Si Si O O O O O O O O O Si O Si O O O O O O Si Si Si O Si O Si O Si O O Si O Si Si O O O O O O O Hf Hf O O O Hf O O O Hf O Hf Hf O O O O Hf O Hf O O Hf O Hf O Hf O O Hf O Hf O O O O O O Hf O O O O Hf Hf Hf O O O O O Hf O Hf O O O Hf Hf Hf O O Hf O Hf O O O O O O O O O O Y O O V O O V V O O V O O O O V O V O Y O", "tags": "01010100010011000111100111110000001010000111001100110011100000001111001121211112211112222111111121111222212212222111221122211112121121122122112111111111111111111111111111", "positions_angstrom": [[1.491, 1.993, 8.888], [2.075, 4.492, 10.048], [9.067, 2.102, 5.382], [5.126, 0.918, 13.396], [9.126, 8.83, 7.54], [3.393, 6.05, 11.804], [10.117, 4.784, 8.264], [3.852, 3.66, 6.551], [1.049, 8.034, 7.606], [2.268, 7.135, 9.7], [8.272, 7.332, 5.539], [5.706, 0.946, 8.109], [7.42, 2.033, 9.977], [0.326, 10.101, 9.182], [5.2, 6.271, 7.166], [8.322, 10.027, 5.344], [3.523, 3.583, 8.111], [0.72, 0.984, 9.902], [2.151, 5.923, 10.79], [4.776, 1.879, 16.582], [7.341, 8.51, 12.13], [2.605, 4.09, 5.639], [10.39, 8.672, 8.542], [1.615, 0.738, 11.247], [8.604, 6.288, 11.629], [8.549, 1.872, 11.134], [7.098, 9.936, 11.459], [9.897, 6.354, 10.696], [1.323, 4.971, 6.013], [8.034, 4.657, 5.736], [4.728, 7.453, 6.16], [4.507, 6.543, 8.613], [7.152, 0.854, 8.86], [3.943, 8.838, 6.456], [4.384, 8.244, 10.621], [4.949, 4.838, 6.461], [1.871, 1.946, 18.856], [9.481, 3.463, 7.56], [6.614, 1.457, 5.663], [8.233, 0.871, 7.641], [0.058, 4.29, 5.274], [7.132, 10.012, 9.823], [1.739, 3.129, 12.418], [3.676, 7.785, 9.232], [1.112, 4.947, 7.641], [1.286, 8.006, 5.994], [9.953, 1.869, 10.38], [3.474, 2.42, 10.552], [4.82, 10.1, 6.029], [6.773, 6.34, 7.427], [9.887, 4.956, 9.828], [9.946, 7.696, 9.775], [9.26, 3.594, 5.943], [5.319, 1.043, 6.519], [2.626, 3.138, 9.355], [4.689, 7.882, 13.293], [2.636, 1.879, 11.842], [9.29, 6.03, 7.624], [9.034, 8.709, 5.915], [0.013, 8.662, 5.266], [8.076, 6.075, 6.543], [2.578, 8.879, 5.605], [1.52, 6.485, 5.516], [8.101, 0.973, 6.018], [5.838, 0.22, 12.086], [4.579, 7.171, 11.881], [7.281, 6.883, 12.332], [7.173, 6.405, 13.871], [3.565, 8.89, 8.035], [4.25, 2.17, 6.123], [3.615, 1.296, 12.956], [8.467, 0.333, 11.86], [6.948, 5.329, 24.028], [9.398, 2.264, 19.212], [4.236, 5.566, 24.128], [4.593, 9.629, 20.325], [3.42, 0.954, 20.845], [3.662, 9.864, 18.644], [2.42, 6.16, 21.295], [4.352, 1.663, 24.167], [8.26, 0.214, 24.17], [9.79, 0.998, 16.994], [7.364, 3.737, 20.782], [9.845, 8.762, 20.606], [9.301, 8.725, 16.714], [7.017, 7.256, 23.341], [1.454, 3.522, 22.558], [5.314, 7.279, 24.561], [0.033, 3.446, 24.147], [7.646, 10.306, 14.572], [6.018, 8.346, 19.312], [9.054, 0.95, 13.932], [6.086, 4.103, 16.157], [9.069, 2.814, 17.186], [8.304, 1.292, 21.747], [4.822, 2.692, 19.123], [9.61, 9.036, 23.963], [0.067, 6.989, 21.08], [9.081, 5.468, 20.354], [8.436, 4.689, 16.027], [0.25, 0.75, 18.86], [8.076, 8.014, 24.734], [8.363, 6.139, 22.197], [9.226, 5.066, 23.721], [5.743, 1.913, 22.734], [7.826, 8.726, 18.134], [2.766, 2.073, 23.086], [4.946, 5.353, 22.313], [0.683, 10.261, 20.635], [2.382, 4.979, 23.565], [3.03, 10.455, 24.327], [8.535, 8.97, 22.252], [6.438, 3.835, 22.579], [5.656, 5.079, 18.267], [3.372, 9.271, 21.948], [5.081, 10.428, 14.694], [10.309, 6.726, 24.207], [4.225, 8.893, 23.797], [5.07, 6.984, 18.236], [6.559, 0.982, 15.902], [4.683, 3.613, 24.642], [5.544, 10.474, 24.287], [8.071, 3.253, 23.626], [6.986, 6.965, 17.034], [7.162, 2.093, 17.801], [7.514, 1.896, 19.94], [10.437, 10.132, 14.49], [9.437, 1.758, 23.504], [8.213, 4.679, 18.468], [0.258, 0.308, 24.115], [6.201, 0.364, 20.548], [1.515, 6.403, 19.63], [6.88, 0.073, 22.662], [2.492, 8.584, 17.651], [2.668, 3.535, 20.804], [2.929, 7.306, 24.023], [1.739, 0.177, 22.594], [3.389, 7.292, 19.139], [1.345, 6.784, 22.816], [5.85, 8.727, 22.394], [0.45, 1.802, 22.094], [10.299, 4.694, 22.012], [0.887, 8.752, 22.93], [6.603, 9.769, 16.933], [4.284, 7.808, 16.62], [0.758, 6.226, 11.566], [0.916, 8.212, 18.955], [0.186, 4.978, 19.392], [9.914, 4.54, 13.587], [7.491, 4.053, 14.095], [3.351, 3.945, 17.219], [8.621, 7.35, 19.508], [7.248, 5.224, 17.183], [0.239, 2.229, 14.44], [8.204, 2.238, 15.318], [1.805, 4.631, 16.642], [0.772, 3.67, 13.814], [5.983, 2.172, 13.98], [8.885, 10.041, 19.249], [3.211, 2.289, 19.847], [1.306, 10.258, 17.361], [0.457, 3.73, 17.016], [1.859, 4.643, 14.916], [5.968, 6.348, 11.54], [4.94, 3.296, 17.409], [1.829, 6.13, 17.388], [0.175, 9.528, 16.088], [1.329, 8.345, 15.873], [5.83, 8.354, 15.01], [8.443, 2.675, 12.511]]}, "structure_after_r2SCAN": {"cell_angstrom": [10.5, 10.5, 30.0], "elements": "O O O Si O O Si Si O O O O O O Si O O Si Si O O O Si O O Si Si Si Si O O O Si Si O O O O O O O O O Si O Si O O O O O O Si Si Si O Si O Si O Si O O Si O Si Si O O O O O O O Hf Hf O O O Hf O O O Hf O Hf Hf O O O O Hf O Hf O O Hf O Hf O Hf O O Hf O Hf O O O O O O Hf O O O O Hf Hf Hf O O O O O Hf O Hf O O O Hf Hf Hf O O Hf O Hf O O O O O O O O O O Y O O V O O V V O O V O O O O V O V O Y O", "tags": "01010100010011000111100111110000001010000111001100110011100000001111001121211112211112222111111121111222212212222111221122211112121121122122112111111111111111111111111111", "positions_angstrom": [[1.491, 1.993, 8.888], [2.107, 4.495, 10.05], [9.067, 2.102, 5.382], [5.201, 0.991, 13.453], [9.126, 8.83, 7.54], [3.406, 6.071, 11.799], [10.117, 4.784, 8.264], [3.852, 3.66, 6.551], [1.049, 8.034, 7.606], [2.274, 7.136, 9.69], [8.272, 7.332, 5.539], [5.706, 0.946, 8.109], [7.466, 2.026, 9.963], [0.334, 10.096, 9.166], [5.2, 6.271, 7.166], [8.322, 10.027, 5.344], [3.523, 3.583, 8.111], [0.776, 0.949, 9.906], [2.172, 5.929, 10.781], [5.052, 2.085, 16.605], [7.324, 8.506, 12.138], [2.605, 4.09, 5.639], [10.39, 8.672, 8.542], [1.73, 0.645, 11.194], [8.594, 6.308, 11.553], [8.585, 1.826, 11.122], [7.084, 9.932, 11.456], [9.919, 6.349, 10.68], [1.323, 4.971, 6.013], [8.034, 4.657, 5.736], [4.728, 7.453, 6.16], [4.507, 6.543, 8.613], [7.152, 0.854, 8.86], [3.943, 8.838, 6.456], [4.391, 8.264, 10.601], [4.949, 4.838, 6.461], [2.298, 1.986, 18.666], [9.481, 3.463, 7.56], [6.614, 1.457, 5.663], [8.233, 0.871, 7.641], [0.058, 4.29, 5.274], [7.097, 10.01, 9.819], [1.687, 3.024, 12.299], [3.679, 7.787, 9.225], [1.112, 4.947, 7.641], [1.286, 8.006, 5.994], [10.012, 1.812, 10.427], [3.516, 2.403, 10.525], [4.82, 10.1, 6.029], [6.773, 6.34, 7.427], [9.906, 4.944, 9.828], [9.968, 7.694, 9.77], [9.26, 3.594, 5.943], [5.319, 1.043, 6.519], [2.638, 3.131, 9.358], [4.741, 7.927, 13.246], [2.696, 1.826, 11.813], [9.29, 6.03, 7.624], [9.034, 8.709, 5.915], [0.013, 8.662, 5.266], [8.076, 6.075, 6.543], [2.578, 8.879, 5.605], [1.52, 6.485, 5.516], [8.101, 0.973, 6.018], [5.87, 0.229, 12.138], [4.59, 7.194, 11.858], [7.284, 6.87, 12.279], [7.213, 6.394, 13.817], [3.565, 8.89, 8.035], [4.25, 2.17, 6.123], [3.683, 1.352, 12.974], [8.483, 0.28, 11.823], [7.403, 5.232, 24.009], [9.891, 2.241, 19.104], [4.691, 5.469, 24.109], [5.101, 9.584, 20.333], [4.076, 0.981, 20.448], [4.116, 9.088, 18.708], [3.006, 6.399, 21.259], [4.808, 1.567, 24.148], [8.715, 0.118, 24.151], [10.305, 0.969, 16.884], [7.857, 3.613, 20.774], [10.37, 8.657, 20.559], [9.656, 8.8, 16.696], [7.473, 7.16, 23.322], [1.909, 3.425, 22.54], [5.77, 7.182, 24.542], [0.489, 3.35, 24.128], [7.702, 10.228, 14.577], [6.485, 8.246, 19.387], [9.067, 0.906, 13.9], [6.38, 4.212, 16.056], [9.39, 2.725, 17.089], [8.81, 1.177, 21.752], [4.947, 3.15, 18.917], [10.066, 8.94, 23.944], [0.491, 6.868, 21.086], [9.511, 5.408, 20.33], [8.726, 4.602, 15.982], [0.731, 0.714, 18.831], [8.532, 7.918, 24.715], [8.818, 6.042, 22.178], [9.681, 4.969, 23.702], [6.198, 1.816, 22.715], [8.213, 8.706, 18.193], [3.222, 1.976, 23.066], [5.401, 5.256, 22.294], [1.22, 10.182, 20.556], [2.837, 4.882, 23.546], [3.486, 10.359, 24.308], [8.99, 8.873, 22.233], [6.893, 3.738, 22.56], [5.955, 5.242, 18.071], [3.867, 9.36, 21.931], [5.176, 10.515, 14.765], [10.764, 6.629, 24.188], [4.681, 8.796, 23.778], [5.359, 7.212, 18.058], [6.7, 0.932, 16.036], [5.138, 3.517, 24.623], [5.999, 10.377, 24.268], [8.526, 3.156, 23.607], [7.393, 7.031, 17.0], [7.608, 1.907, 17.855], [8.101, 1.768, 19.936], [10.547, 10.23, 14.416], [9.892, 1.661, 23.485], [8.51, 4.696, 18.443], [0.713, 0.212, 24.096], [6.733, 0.289, 20.506], [1.992, 6.222, 19.65], [7.335, -0.024, 22.642], [2.655, 8.27, 17.408], [2.922, 3.577, 20.731], [3.384, 7.21, 24.004], [2.195, 0.08, 22.575], [3.588, 6.571, 18.501], [1.801, 6.687, 22.797], [6.306, 8.631, 22.375], [0.914, 1.698, 22.064], [10.802, 4.633, 21.999], [1.343, 8.656, 22.911], [6.85, 9.728, 17.045], [4.569, 7.847, 16.367], [0.774, 6.222, 11.552], [1.337, 8.0, 18.971], [0.582, 4.887, 19.346], [9.821, 4.578, 13.329], [7.604, 4.047, 14.098], [3.551, 4.295, 16.73], [9.087, 7.32, 19.475], [7.589, 5.281, 17.159], [0.17, 2.358, 14.416], [8.3, 2.116, 15.362], [1.865, 4.783, 16.308], [0.677, 3.709, 13.596], [6.093, 2.244, 13.942], [9.366, 10.024, 19.24], [3.568, 2.408, 19.695], [1.69, 10.09, 17.432], [0.742, 3.716, 16.923], [1.752, 4.746, 14.58], [5.965, 6.36, 11.495], [5.066, 3.648, 17.186], [1.652, 6.296, 16.918], [0.437, 9.689, 16.021], [1.618, 8.549, 15.616], [6.056, 8.418, 14.834], [8.476, 2.604, 12.504]]}, "run_times": ["melt and quench of 2 cells with the learned potential PET-MAD, 64 runs (170 atoms): 2,615 to 6,395 s each on 4 vCPUs (AMD EPYC, Intel Xeon).", "r²SCAN relaxation, 128 runs (170 atoms): 99 to 728 s each on 16 vCPUs (AMD EPYC, Intel Xeon).", "HSE06 single point, 4 runs (170 atoms): 606 to 1,028 s each on 16 vCPUs (AMD EPYC, Intel Xeon)."]}